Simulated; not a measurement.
{"formula": "La12Ir6Sn", "space_group": "Im-3", "property": "Mössbauer parameters", "of": {"nucleus": "119Sn"}, "method": {"name": "r²SCAN", "program": "dft", "known_error": "In our tests its isomer shifts missed 27 measured ones by 0.12 mm/s on average, and its splittings were typically a quarter off, and too large for tin(II)."}, "notes": ["The parameters are for atoms at rest. Velocities are for the γ ray of 23.87 keV.", "The isomer shift is against CaSnO₃ or SnO₂, from the density at the nucleus by a straight line that is fitted to the measured shifts of 27 sites. How well it ranks similar crystals hasn't been tested.", "The values leave out spin–orbit coupling."], "values": {"sites": {"Sn": {"isomer_shift_mm_per_s": 1.9, "quadrupole_splitting_mm_per_s": 0}}}, "structure": {"cell": {"a": 10.441}, "sites": [["La", "24g", 0, 0.1851, 0.3119], ["Ir", "12e", 0.1331, 0, 0.5], ["Sn", "2a", 0, 0, 0]], "relaxed_in": "r²SCAN", "starting_structure": "a guess, made by putting other elements into a known structure and scaling its cell"}, "ground_state": {"method": "r²SCAN", "program": "dft", "energy_above_hull_meV_per_atom": 65, "magnetic_order": "none"}, "notes_on_the_results": {"notes": ["By Löwdin's projections, Sn's valence shell holds 1.52 s and 3.26 p electrons. These counts move charge from anions to cations, so they compare only between sites with like neighbours, and to about 0.03 electron. In a few test crystals an s electron was worth about +3.6 mm/s of shift, and a p electron −0.4."]}, "run_times": {"this_property": ["r²SCAN single point with electric field gradients, 2 runs (19 atoms): 16 s (6×6×6 k-mesh) and 18 s (7×7×7 k-mesh) on 16 vCPUs (Intel Xeon).", "r²SCAN single point (19 atoms, 6×6×6 k-mesh): 15 s on 16 vCPUs (AMD EPYC).", "Together these used 13 vCPU-minutes."]}}